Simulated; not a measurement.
{"formula": "ZnGaON", "space_group": "Pca2_1", "property": "lattice thermal conductivity", "of": {"temperature_K": 300}, "method": {"name": "the phonons' Boltzmann equation with three-phonon, four-phonon and isotope scattering, and wave-like tunnelling between branches, on forces from r²SCAN", "program": "The DFT code, phono3py 4.13 and FourPhonon 1.3, with our own scripts for the force constants", "known_error": "In our test of r²SCAN near 300 K on 44 crystals that are bonded in three dimensions, it lay typically 13% above single crystals' measured values and 50% above polycrystals', and one in ten was off by a factor of 2."}, "notes": ["The crystal is taken as perfectly ordered, and any mixing of its elements on one kind of site, as in a solid solution, would usually lower the conductivity, and greatly if their masses differ widely.", "The conductivity is a mean over directions, for the perfect lattice as it is at 0 K, whether or not that survives to this temperature.", "The force constants were fitted to the forces in 86 randomly displaced supercells, with Born charges found by perturbation theory with r²SCAN.", "The strongest bonds set the cubic forces' share, which says little of a loosely held atom.", "The carriers' medians are weighted by the heat that each mode carries, and that of the free path needn't be the product of the other two. These medians follow whichever modes still carry the heat, so more scattering can raise them.", "Branches are counted from the lowest at each wavevector.", "The phonons' mesh has 441 wavevectors, and a listed mode's share of the heat is that of all its equivalent wavevectors together. The modes nearest Γ also stand for the longer waves that the mesh misses, so their shares, and those of the lowest frequencies, depend on the mesh.", "Tunnelling between branches is in the conductivity, and is left out of the shares of the heat and of the medians. Tunnelling isn't calculated again for any figure in grains, with one isotope or without four-phonon scattering.", "The grains' walls are taken to scatter every phonon.", "Wavevectors q are in the reciprocal axes of the conventional cell.", "The remaining notes are on the crystal's structure and ground state.", "The gap of an oxide of Zn, Cd, In or tetravalent Sn in r²SCAN is often half the real one."], "values": {"conductivity_W_per_m_K": 42, "conductivity_by_axis_W_per_m_K": {"a": 43, "b": 35, "c": 47}, "isotopically_pure_conductivity_W_per_m_K": 44, "conductivity_in_100_nm_grains_W_per_m_K": 15, "lattice_thermal_diffusivity_mm2_per_s": 16, "isochoric_heat_capacity_MJ_per_m3_K": 2.69, "heat_carriers": {"median_free_path_nm": 310, "median_speed_km_per_s": 3.2, "median_lifetime_ps": 74, "percent_of_heat_capacity_that_carries_half_the_heat": 0.65}, "frequency_below_which_heat_is_carried_cm-1": {"50%": 67, "90%": 175}, "percent_of_heat_by_frequency_cm-1": {"0 to 50": 27, "50 to 75": 30, "75 to 100": 19, "100 to 125": 7, "125 to 150": 3, "150 to 175": 4, "175 to 200": 4, "200 to 225": 3, "over 225": 3}, "percent_of_heat_by_branch": {"1": 30, "2": 26, "3": 23, "4": 2, "5": 1, "6": 1, "7 to 48": 17}, "modes_that_carry_the_most_heat": [{"branch": 3, "at": "q = (1/7, 0, 0)", "equivalent_wavevectors": 2, "frequency_cm-1": 59, "speed_km_per_s": 6.7, "lifetime_ps": 160, "percent_of_heat": 3.6}, {"branch": 3, "at": "q = (1/7, 0, 1/9)", "equivalent_wavevectors": 4, "frequency_cm-1": 74, "speed_km_per_s": 6.4, "lifetime_ps": 96, "percent_of_heat": 3.1}, {"branch": 3, "at": "q = (1/7, 1/7, 1/9)", "equivalent_wavevectors": 8, "frequency_cm-1": 88, "speed_km_per_s": 6.3, "lifetime_ps": 56, "percent_of_heat": 3.0}, {"branch": 3, "at": "q = (0, 1/7, 0)", "equivalent_wavevectors": 2, "frequency_cm-1": 51, "speed_km_per_s": 6.7, "lifetime_ps": 160, "percent_of_heat": 3.0}, {"branch": 3, "at": "q = (0, 1/7, 1/9)", "equivalent_wavevectors": 4, "frequency_cm-1": 67, "speed_km_per_s": 6.3, "lifetime_ps": 96, "percent_of_heat": 2.8}, {"branch": 2, "at": "q = (1/7, 1/7, 1/9)", "equivalent_wavevectors": 8, "frequency_cm-1": 48, "speed_km_per_s": 3.7, "lifetime_ps": 130, "percent_of_heat": 2.5}, {"branch": 1, "at": "q = (1/7, 1/7, 1/9)", "equivalent_wavevectors": 8, "frequency_cm-1": 46, "speed_km_per_s": 3.3, "lifetime_ps": 160, "percent_of_heat": 2.4}, {"branch": 3, "at": "q = (1/7, 1/7, 0)", "equivalent_wavevectors": 4, "frequency_cm-1": 75, "speed_km_per_s": 6.3, "lifetime_ps": 74, "percent_of_heat": 2.4}], "heat_capacity_weighted_anharmonic_linewidth_percent_of_frequency": 0.77, "cubic_forces_at_classical_thermal_displacements_percent_of_harmonic": 17, "four_phonon_percent_of_heat_carrying_phonons_scattering": 6, "tunnelling_percent_of_conductivity": 1}, "structure": {"cell": {"a": 5.561, "b": 6.41, "c": 5.206}, "sites": [["Zn", "4a", 0.0792, 0.1336, 0], ["Ga", "4a", 0.0876, 0.6168, 0.0008], ["O", "4a", 0.0735, 0.1325, 0.3904], ["N", "4a", 0.0905, 0.6184, 0.3694]], "relaxed_in": "r²SCAN", "starting_structure": "a calculated one from the Open Quantum Materials Database"}, "ground_state": {"method": "r²SCAN", "program": "dft", "energy_above_hull_meV_per_atom": 10, "magnetic_order": "none"}, "notes_on_the_results": {"notes": ["The conductivity would be 7% higher without four-phonon scattering, and 1% lower in the relaxation-time approximation.", "Our own correction for the longest sound waves, which phono3py's mesh samples poorly, gives 17% of the conductivity.", "A separate calculation of its harmonic spectrum, by frozen waves, found no imaginary mode at its own wavevectors.", "The remaining notes are on the crystal's structure and ground state.", "The crystal lies 10 meV per atom above another structure of this formula, one from our own calculations in space group P3m1."]}, "run_times": {"this_property": ["Drawing of randomly displaced supercells: 2 s on 4 vCPUs (AMD EPYC).", "r²SCAN single point, 90 runs: from 8 s (48 atoms, 12 k-points) to 29 s (80 atoms, 18 k-points) on 16 vCPUs, summing to 22 min.", "r²SCAN DFPT permittivity and Born charges with their ground state (16 atoms, 96 k-points, further k-points of its own for the field's response): 44 s on 16 vCPUs (AMD EPYC).", "phono3py and FourPhonon, phonon Boltzmann transport with three-phonon scattering and randomly sampled four-phonon processes, after a fit of force constants to given forces (16 atoms, 441 three-phonon q-points): 3.8 min on 16 vCPUs (AMD EPYC).", "Together these used 7.0 vCPU-hours."]}}